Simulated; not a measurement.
{"formula": "Cu4OF5", "space_group": "Pmn2_1", "property": "band gap", "method": {"name": "HSE06, without phonons or spin–orbit coupling", "program": "dft", "known_error": "In our tests on nine magnetic oxides of copper, HSE06's gap was always wider than the measured one, by 1.4 eV on average."}, "notes": ["HSE06's band edges were sought on its k-mesh, at points where the ground state's bands lie at or near their edges, and where its own levels pointed to a narrower gap. So a place that symmetry doesn't fix is usually taken from those bands, and is only rough.", "Coordinates of k are in the reciprocal axes of the conventional cell.", "The remaining notes are on the crystal's structure and ground state.", "r²SCAN binds monovalent Cu in oxides too weakly against divalent Cu and the metal, by about 0.1 eV for each Cu atom in our test against measurement. So it makes Cu₂O unstable against CuO and Cu, though the real one is stable.", "Without a U, r²SCAN can turn an insulating oxide or halide with moments into a metal.", "r²SCAN can give a metal moments that are too large, or that the real one lacks, and can choose the wrong order."], "structure": {"cell": {"a": 6.771, "b": 5.009, "c": 6.816}, "sites": [["Cu", "2a", 0, 0.0046, 0], ["Cu", "2a", 0, 0.0062, 0.4795], ["Cu", "4b", 0.1988, 0.5429, 0.2813], ["O", "2a", 0, 0.8102, 0.2408], ["F", "2a", 0, 0.177, 0.7358], ["F", "4b", 0.2318, 0.3037, 0.0472], ["F", "4b", 0.2436, 0.7923, 0.9162]], "relaxed_in": "r²SCAN", "starting_structure": "a calculated one from the Alexandria database"}, "values": {"band_gap_eV": 0.41, "gap_type": "direct", "valence_top_at": "near k = (0, 0.17, 0.03)", "conduction_bottom_at": "near k = (0, 0.17, 0.03)", "least_direct_gap_eV": 0.41, "sizes_of_the_largest_moments_within_atomic_spheres_μB": {"Cu": 0.78, "O": 0.27}}, "ground_state": {"method": "r²SCAN", "program": "dft", "energy_above_hull_meV_per_atom": 91, "band_gap_eV": 0.0, "magnetic_order": "ferromagnetic"}, "notes_on_the_results": {"notes": ["Both edges belong to the minority spin.", "The remaining notes are on the crystal's structure and ground state.", "The crystal's relaxation began in space group Pmmn with 20 atoms in the primitive cell, and didn't keep that symmetry."]}, "run_times": {"this_property": ["HSE06 single point with band energies, 4 runs (20 atoms, 72 k-points, spin-polarised): from 2.4 min (bands at 9 k-points) to 2.6 min (bands at 10 k-points) on 16 vCPUs (AMD EPYC), summing to 9.8 min.", "PBEsol+U single point, 2 runs (20 atoms, 12 k-points, spin-polarised): 12 to 24 s each on 4 vCPUs (Intel Xeon).", "PBEsol+U search for the lowest filling of the orbitals (20 atoms, 12 k-points, spin-polarised, light settings): 9.7 min on 4 vCPUs (Intel Xeon).", "Together these used 3.3 vCPU-hours."]}}